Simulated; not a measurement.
{"formula": "Li5La5Si4N12", "space_group": "P-4b2", "property": "point defect", "of": {"defect": "Mg on Li's site", "site": ["Li", "2c", 0, 0.5, 0]}, "method": {"name": "r²SCAN supercell at one k-point, searched from several starting structures in PBEsol, relaxed in VASP, given its energies by single points in our DFT code, corrected for its size, and set against HSE06's band edges", "program": "VASP 6.6.1 for the supercells' structures, with our DFT code for their energies, our DFT code for the band edges and the permittivity, and pydefect 0.10.1 for the correction", "known_error": "Twenty donors' levels were 0.15 eV from measured ones on average, but the seven deeper than 0.1 eV were 0.4 off and the worst 1.4; formation energies were 0.5 eV off for Schottky and Frenkel pairs, nearly all in halides, and a like calculation of neutral oxygen vacancies was 0.8 eV off. All those tests but the oxygen vacancies' had VASP's energies for the supercells, and not our DFT code's. The cells weren't relaxed again in our DFT code, which would usually change the energies only slightly."}, "notes": ["Charges from +1 to −1 were calculated, in a supercell of 104 atoms whose images lie 11.2 Å apart. There, at one mean-value k-point, away from Γ, VASP relaxed eleven defect structures with PBEsol, and then, with r²SCAN, the best at each charge that the defect held. A relaxation stops, often at its first step in the second functional, once it is predicted to gain under 4 meV more in the first or 8 meV in the second, and that gain is counted. One that runs out of steps may have up to 50 meV left. The size correction (after Kumagai and Oba) uses a static permittivity of 17.3 to 18.5 by axis. Of two sites it is on the one that is lowest at a charge of +1, by 0.21 eV in PBEsol. Its other charges were started only there, and on another site its levels may differ.", "The remaining notes are on the crystal's structure and ground state.", "The gap in r²SCAN is typically 20 to 30% too narrow, by our tests."], "caution": "Some of these results are doubtful; see the notes after them.", "structure": {"cell": {"a": 11.043, "c": 5.586}, "sites": [["Li", "2c", 0, 0.5, 0], ["Li", "8i", 0.1153, 0.293, 0.1443], ["La", "2d", 0, 0.5, 0.5], ["La", "8i", 0.1178, 0.8773, 0.2672], ["Si", "8i", 0.1105, 0.7323, 0.7628], ["N", "4g", 0.2128, 0.7128, 0], ["N", "4h", 0.1722, 0.6722, 0.5], ["N", "8i", 0.0301, 0.3325, 0.8051], ["N", "8i", 0.1062, 0.8909, 0.734]], "relaxed_in": "r²SCAN", "starting_structure": "a calculated one from the Materials Project"}, "values": {"host_band_gap_eV": 3.54, "stable_charges": [1, 0], "further_charges_may_be_stable": true, "transition_levels": [{"charges": "+1/0", "above_valence_band_eV": 3.48, "below_conduction_band_eV": 0.06, "kind": "shallow donor"}], "formation_energy_with_fermi_level_at_valence_band_top_eV": {"+1": -2.31, "0": 1.17}, "formation_energy_with_fermi_level_in_mid_gap_eV": -0.54, "growth_for_these_energies": {"favours_the_defect": "most", "chemical_potentials_from_elements_at_0_K_eV": {"Mg": -0.05, "Li": -0.28}, "in_equilibrium_with": ["solid LaN from our own calculations", "solid Mg₃N₂ from the Materials Project", "solid La₂MgSi₂ from the Materials Project", "solid MgSiN₂ from the Materials Project"]}}, "ground_state": {"method": "r²SCAN", "program": "our DFT code", "energy_above_hull_meV_per_atom": 0, "magnetic_order": "none"}, "notes_on_the_results": {"notes": ["Aligned by the mean electrostatic potential, HSE06's valence-band top lies 0.54 eV below r²SCAN's, and its conduction-band bottom 0.11 eV above r²SCAN's, whose gap is 2.89 eV with the supercell's settings. Unless it is said below, a deep level stays put while those edges move, so its depth changes by that edge's shift.", "The formation energies and levels are from single points in our DFT code with r²SCAN, at the same k-point, on the structures that VASP relaxed: the perfect cell's and the defect's at a charge of +1. The elements' energies are our DFT code's too, as the chemical potentials are. The structures, the spins, the orbitals that decide which states count and the band masses are VASP's. So are r²SCAN's own gap and band edges above.", "The level (+1/0) is shallow: no deeper state of its electron was found by a search that began in PBEsol, and a hydrogen-like model with a calculated band mass of 1.4 free-electron masses binds it by roughly 0.061 eV.", "At a charge of +1, it has 4 N at 2.11 Å, where Li had 4 N at 2.17 Å.", "Much of the conduction-band bottom lies on La, whose 4f levels r²SCAN misplaces, so the defect's levels are less sure than usual. At a charge of −1 the extra electrons spread widely from each of the search's usual starting structures that settled in PBEsol, whose conduction band lies too low. So four distorted starting structures were relaxed again at a k-point where that band lies 0.26 eV higher. None gave a settled structure with those electrons localised in the gap. A DX centre isn't ruled out.", "N₂ is taken as no richer than at 1000 K and 1 bar, and all else is at 0 K. With the Fermi level less than 2.31 eV above the valence-band top its energy is below zero, so it would form until it had pushed the Fermi level back.", "Only the nearest neighbours are listed, so longer bonds may be left out. HSE06 often makes so wide a gap too narrow, by a few tenths of an eV or, in the widest, by over 2 eV, so levels may lie further from one edge or both than is given, and one just inside the true gap may be missed. The edges' error also passes into the formation energies of charged states, and of those with a shallow or localised carrier."]}, "run_times": {"this_property": ["Our DFT code, r²SCAN single point (52 atoms, 12 k-points): 20 s on 4 vCPUs (Intel Xeon).", "Our DFT code, HSE06 single point with band energies (52 atoms, 12 k-points, bands at 2 k-points): 3.7 min on 32 vCPUs (Intel Xeon).", "Our DFT code, r²SCAN single point with band energies (52 atoms, 32 k-points, bands at 4 k-points): 20 s on 16 vCPUs (Intel Xeon).", "Our DFT code, r²SCAN DFPT Γ-point phonons, permittivity and Born charges with their ground state (52 atoms, 24 k-points, further k-points of its own for the field's response): 1.8 min on 16 vCPUs (AMD EPYC).", "pydefect, finite-size charge corrections, 10 runs: 2 to 3 s each on 4 vCPUs (AMD EPYC), summing to 23 s.", "Our DFT code, r²SCAN single point, 2 runs (104 atoms, 1 k-point): 56 s (charged cell) and 67 s on 4 vCPUs (Intel Xeon).", "Its runs, timed or not, include those on the perfect crystal, and any on an element, but not those behind its hull of competing phases."]}}